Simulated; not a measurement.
{"formula": "CdCl2", "space_group": "R-3m", "property": "the electronic and static permittivities, Born charges and optical vibrations at Γ", "method": {"name": "a repeat of the dielectric response, starting from the crystal as relaxed in r²SCAN+rVV10", "program": "VASP 6.6.1", "run_in": "r²SCAN+rVV10", "the_first_calculation_was_run_in": "r²SCAN+rVV10", "as_run": ["VASP calculated the response to a field from finite fields, and the vibrations at Γ from displacements in r²SCAN+rVV10, for the crystal as our DFT code relaxed it."], "by_quantity": ["birefringence: r²SCAN+rVV10, of the electrons alone, at long wavelengths; in size", "refractive index: r²SCAN+rVV10, of the electrons alone, at long wavelengths"], "the_first_calculation_in_general": "Perturbation theory gives the electronic permittivity and, except in most magnets, the Born charges. Where it can't take the ground state's functional, another stands in. Harmonic vibrations give the ions' part. Against measurements, r²SCAN's electronic permittivity was typically 5% off (HSE06's 2%), at worst 31% high or 66% low, and the top frequency 3%. Across 120 crystals, r²SCAN's static permittivity was typically 4% off below 20, and 21% above. Our DFT code gives the electrons' response and force constants. A repeat uses VASP. Our own scripts take slopes where runs give only forces or Berry phases, impose symmetry and sum rules, find the modes, and apply Gonze and Lee's formulas.", "caveats": ["VASP's response to a field is on a fixed k-mesh, and unlike our DFT code's has no test of its own error."]}, "notes": ["VASP calculated the response to a field from finite fields, and the vibrations at Γ from displacements in r²SCAN+rVV10, for the crystal as our DFT code relaxed it.", "VASP's response to a field is on a fixed k-mesh, and unlike our DFT code's has no test of its own error. We set its finite fields up to 2.5 times as strong as those from which VASP warns of tunnelling."], "structure": {"cell": {"a": 3.833, "c": 17.451}, "sites": [["Cd", "3a", 0, 0, 0], ["Cl", "6c", 0, 0, 0.2511]], "relaxed_in": "r²SCAN+rVV10", "starting_structure": "a measured one from the Crystallography Open Database"}, "values": {"electronic_permittivity": 3.3, "static_permittivity": 6.4, "refractive_index": 1.816, "birefringence": 0.145, "lowest_optical_vibration_at_Γ_in_cm⁻¹": 135, "highest_vibration_at_Γ_without_the_longitudinal_shift_in_cm⁻¹": 233, "highest_vibration_at_Γ_with_the_longitudinal_shift_in_cm⁻¹": 238}, "notes_on_the_results": {"notes": ["Electronic permittivity ε∞, with the ions held: 3.47 in the plane of a and b and 2.95 along c, with a mean of 3.30. Well below the gap and above the vibrations, the mean gives a refractive index of 1.816, and the birefringence is 0.145, with the lower index for a field along c.", "Born charges in e, as means over directions: Cd +2.28 (principal values +1.62, +2.61 and +2.61), Cl −1.14 (principal values −1.30, −1.30 and −0.81).", "Static permittivity, with the ions free and the cell held: 7.68 in the plane of a and b and 3.89 along c, with a mean of 6.42. Of the 3.12 that the ions add to the mean, 2.80 comes from the vibration at 157 cm⁻¹ (kinetic energy 61% Cl and 39% Cd) and 0.31 from that at 207 cm⁻¹ (61% Cl and 39% Cd). The polar vibrations' mean frequency, weighted by what each adds and taken over inverse squares, is 161 cm⁻¹.", "Optical vibrations at Γ, without the longitudinal shift, in cm⁻¹: 135 (×2), 157* (×2), 207*, 233. Those marked * are infrared-active. The lowest one's kinetic energy is 100% Cl, and the highest one's 100% Cl. With the field that a long polar wave brings, the highest frequency in any direction is 238 cm⁻¹, and that vibration's kinetic energy is 61% Cl and 39% Cd."]}, "run_times": {"this_calculation": ["VASP, r²SCAN+rVV10 finite-field permittivity and Born charges with their ground state (3 atoms, 5×5×5 k-mesh): 12 min on 16 vCPUs (AMD EPYC).", "VASP, r²SCAN+rVV10 forces in one displaced cell for Γ phonons, 3 runs (3 atoms, 196 k-points): 63 to 90 s each on 16 vCPUs (AMD EPYC), summing to 4.0 min.", "Together these used 4.2 vCPU-hours."]}}